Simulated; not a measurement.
{"material": "amorphous Hf₇₉Zr₁₅Ba₆ oxide", "nominal_atomic_percent": {"Ba": 2.04, "Hf": 26.87, "O": 65.99, "Zr": 5.1}, "how_its_cells_were_made": "The learned potential PET-MAD-S 1.6 cooled 6 melts of about 100 atoms (starting temperature 4200 to 4500 K) at 93 to 99 K/ps, with its pressure corrected to DFT's, to 45% of their starting temperature, and then to 300 K in a few ps. VASP, in r²SCAN+rVV10 without spin, then relaxed each glass's atoms and volume at 0 K. Springs kept the hot anions from pairing. So fast a quench leaves more disorder than a real glass has, and the composition may really crystallise or unmix.", "cell": "Number 3 of 6. One cell's values scatter about the glass's.", "atoms_in_the_cell": {"Ba": 2, "Hf": 27, "O": 66, "Zr": 5}, "structure": {"method": "A learned potential's quench, last relaxed in r²SCAN+rVV10 by our DFT code.", "cubic_cell_side_angstrom": 10.883, "positions_angstrom": {"Ba": [[7.28, 2.07, 8.95], [10.23, 6.84, 5.86]], "Hf": [[6.67, 8.04, 3.9], [6.69, 2.42, 2.22], [1.09, 0.46, 10.27], [1.04, 4.22, 2.6], [8.86, 5.41, 1.5], [6.48, 1.87, 5.33], [8.68, 10.48, 6.18], [0.85, 7.67, 9.6], [4.47, 10.09, 1.96], [6.51, 5.0, 4.14], [1.48, 3.64, 6.07], [1.33, 10.73, 6.77], [3.47, 5.59, 4.29], [9.15, 5.68, 9.31], [10.65, 7.82, 1.94], [3.32, 7.82, 7.5], [4.07, 10.21, 9.55], [3.88, 2.19, 0.25], [6.76, 7.43, 7.53], [6.9, 8.11, 0.44], [8.98, 9.33, 9.13], [9.95, 2.48, 0.61], [5.0, 10.01, 5.91], [2.52, 8.88, 4.15], [4.74, 4.44, 7.47], [8.32, 10.47, 2.48], [0.59, 0.41, 3.16]], "O": [[10.39, 1.59, 9.8], [7.01, 4.57, 2.06], [2.98, 9.53, 6.21], [5.95, 8.16, 5.79], [7.71, 3.35, 4.29], [0.5, 1.11, 1.27], [2.96, 8.33, 9.5], [10.06, 6.6, 0.15], [5.09, 6.77, 0.48], [10.53, 5.87, 2.59], [8.21, 7.36, 2.08], [8.3, 1.4, 1.33], [9.9, 7.47, 8.68], [5.28, 6.43, 3.37], [5.11, 5.16, 5.6], [4.54, 0.98, 5.18], [9.66, 0.73, 3.96], [10.84, 4.75, 8.74], [4.88, 1.24, 2.0], [10.46, 10.0, 7.05], [8.26, 8.63, 7.01], [8.18, 9.39, 4.33], [2.23, 10.76, 8.59], [2.73, 0.05, 3.14], [5.37, 3.1, 3.71], [0.61, 3.91, 0.62], [7.01, 0.87, 3.51], [3.23, 3.53, 5.01], [6.02, 4.46, 9.0], [7.97, 5.87, 7.69], [0.93, 2.43, 3.86], [1.42, 7.38, 7.64], [2.71, 5.61, 2.32], [10.4, 4.03, 5.83], [2.8, 2.94, 2.03], [1.98, 6.06, 10.26], [4.79, 6.5, 7.82], [7.53, 6.14, 10.76], [8.38, 0.02, 8.24], [1.31, 8.07, 0.76], [6.53, 9.33, 2.21], [1.46, 5.11, 4.53], [9.78, 3.5, 2.54], [5.82, 2.89, 6.88], [7.74, 6.42, 4.62], [8.82, 4.02, 10.73], [2.68, 4.22, 7.67], [2.17, 2.23, 9.99], [3.02, 0.05, 0.38], [4.78, 9.39, 3.99], [1.19, 1.75, 6.47], [7.13, 8.26, 9.31], [5.19, 9.41, 0.16], [8.36, 9.54, 0.28], [4.81, 1.16, 9.59], [5.91, 2.88, 0.43], [0.93, 7.91, 3.56], [1.03, 10.18, 4.8], [4.87, 9.31, 7.88], [0.06, 9.59, 9.87], [10.25, 9.79, 2.31], [3.79, 4.21, 10.57], [8.49, 1.71, 6.05], [6.66, 0.07, 6.29], [3.32, 8.44, 2.24], [3.11, 7.22, 5.31]], "Zr": [[1.66, 4.18, 9.69], [3.11, 6.95, 0.86], [9.6, 2.7, 4.62], [5.8, 4.89, 10.88], [3.54, 2.01, 3.66]]}}, "density": {"method": "The volume that VASP's r²SCAN+rVV10 gave after the learned potential's quench.", "known_error": "It was 4% from the measured density (root mean square) in 45 oxide glasses and dense films.", "g_per_cm3": 8.51}, "thermal_conductivity": {"method": "Calculated by the harmonic theory of Allen and Feldman, in r²SCAN+rVV10 without spin, by our plane-wave PAW DFT code. That relaxed the cell's atoms again at its volume, to 0.003 eV/Å, and found its force constants by perturbation theory, at 500 eV and Γ. They were interpolated to 4×4×4 wavevectors, with the long-ranged forces of the Born charges. A mode's diffusivity sums its couplings to the others by the heat flux, and we gave that sum's delta function a Gaussian's standard deviation of 1.1 meV, which is four spacings of the lower half of the modes. The modes have Bose–Einstein statistics, and the structure is frozen at every temperature. Anharmonicity, the long free paths of sound waves, any electrons' heat and a film's interfaces are left out.", "known_error": "It usually reads low, and it failed its check on films. For about 55 bulk oxide glasses at room temperature, it gave a median 0.8 of the measured value, and 0.65 to 1.1 for eight in ten. About a quarter of those were measured as diffusivities, which we multiplied by our own heat capacities. For 19 oxide and nitride films the median was 0.8 too, but that range was 0.5 to 1.6, and it predicted the changes between one laboratory's films no better than assuming none. In–Zn and In–Ga–Zn oxides read 0.45 to 0.75, and no oxide of Hf or Zr could be checked. Other temperatures are nearly unchecked, and the cold values can be much lower still, as Si₃N₄'s was at 100 K.", "cautions": ["Some of these results are doubtful; see the notes after them."], "at_300_k_w_per_m_k": 0.818, "along_x_y_and_z_at_300_k_w_per_m_k": [0.829, 0.859, 0.766], "by_temperature_w_per_m_k": {"100 K": 0.413, "150 K": 0.562, "200 K": 0.675, "250 K": 0.758, "300 K": 0.818, "400 K": 0.893, "500 K": 0.934, "600 K": 0.959}, "notes_on_the_results": {"cautions": ["In this cell, some interpolated modes away from Γ are imaginary, and are left out."]}}, "dielectric_response": {"method": "Perturbation theory in r²SCAN+rVV10 by our DFT code, on a shifted 2×2×2 mesh, with the ions' part from the harmonic modes at Γ. One soft mode can dominate that part in a cell.", "known_error": "These weren't themselves checked against measurements. In 356 oxide cells both constants were a median 2% above those of a method in VASP, whose static constant erred by about 25% against measured oxides. That one was 1.6 to 1.8 times too high for five of nine films with much La or Zr, and only 0.4 to 0.6 of the four highest measured constants, those of Nb₂O₅, SrTa₂O₆, LaLuO₃ and a bismuth borate.", "electronic_dielectric_constant": 4.3, "static_dielectric_constant": 20.7, "mean_born_charges_e": {"Ba": 2.97, "Hf": 4.94, "O": -2.5, "Zr": 5.14}}, "run_times": ["r²SCAN+rVV10 relaxation, perturbation theory with a field and Allen–Feldman sums in our DFT code (100 atoms): 873 s on 16 vCPUs (AMD EPYC)."]}